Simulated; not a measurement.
{"formula": "Ba2MnGe2O7", "space_group": "P-42_1m", "property": "band gap and magnetic moments under pressure", "method": {"name": "r²SCAN+U (U = 1.7 eV on Mn), from cells of slightly less and more volume with the shape and atoms relaxed, at 0 K", "program": "dft", "known_error": "In our tests of r²SCAN on nine mostly stiff crystals without moments, the gap's dE/d ln V was on average 1.0 eV from the measured one and its dE/dP 7 meV per GPa, though a soft crystal's error per GPa can be many times that, and those tests say nothing of a magnet's slopes."}, "notes": ["The remaining notes are on the crystal's structure and ground state.", "In our tests on oxides of divalent Mn or Ni, the gap in r²SCAN with a U was mostly too narrow, by up to 1.8 eV.", "r²SCAN+U can choose the wrong magnetic order, or give one to a crystal that really has none."], "caution": "Some of these results are doubtful; see the notes after them.", "values": {"gap_slope_with_pressure_meV_per_GPa": 6.3, "gap_slope_with_log_volume_eV": -0.49, "least_direct_gap_slope_with_log_volume_eV": -0.42, "log_moment_slope_with_log_volume": 0.02, "hydrostatic_bulk_modulus_GPa": 78.2}, "structure": {"cell": {"a": 8.522, "c": 5.531}, "sites": [["Ba", "4e", 0.1656, 0.6656, 0.4922], ["Mn", "2a", 0, 0, 0], ["Ge", "4e", 0.361, 0.861, 0.0448], ["O", "2c", 0, 0.5, 0.8372], ["O", "4e", 0.3618, 0.8618, 0.7329], ["O", "8f", 0.0784, 0.1891, 0.8062]], "relaxed_in": "r²SCAN+U (U = 1.7 eV on Mn)", "starting_structure": "a calculated one from the Materials Project"}, "ground_state": {"method": "r²SCAN+U", "program": "dft", "energy_above_hull_meV_per_atom": 0, "band_gap_eV": 2.61, "magnetic_order": "antiferromagnetic"}, "notes_on_the_results": {"notes": ["With 2% less and more volume (steps of 0.02 in ln V), and the shape and atoms relaxed, in the same magnetic order, the pressure changes by +1.63 and −1.50 GPa, which is a bulk modulus of 78.2 GPa. Each 1% of volume changes a by 0.30% and c by 0.39%.", "The r²SCAN+U gap changes by +10 meV when squeezed and by −10 meV when stretched, so dE/d ln V is −0.49 eV and dE/dP is 6.3 meV per GPa.", "The least direct gap changes by +8 meV when squeezed and by −9 meV when stretched, so its dE/d ln V is −0.42 eV and its dE/dP is 5.4 meV per GPa.", "The integral of the spin density's size, which is 0.42 μB per atom, changes by −0.03% when squeezed and by +0.03% when stretched, so d ln m/d ln V is 0.02.", "A slope of under 1 eV in the volume is within the method's error, so even its sign is unsure."]}, "run_times": {"this_property": ["r²SCAN+U relaxation in a fixed cell, 5 runs (24 atoms, 90 k-points, spin-polarised): from 47 s (1 step) to 1.8 min (5 steps) on 16 vCPUs (Intel Xeon), summing to 6.4 min.", "r²SCAN+U single point with band energies, 3 runs (24 atoms, 90 k-points, bands at 35 k-points, spin-polarised): 56 to 64 s each on 16 vCPUs (Intel Xeon), summing to 3.0 min.", "Together these used 2.5 vCPU-hours."]}}